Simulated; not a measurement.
{"material": "amorphous SiO₂/largely crystalline HfO₂ with an oxide layer of 75% Ce and 25% Nb", "family": "dipole layers between amorphous silica and largely crystalline hafnia", "design": {"dopant": "Nb", "codopant": "Ce", "share": 75}, "added_cations_1e14_per_cm2": {"Ce": 5.44, "Nb": 1.81}, "method": "Learned potentials made this structure. NEP89 quenched the two films, and PET-MAD relaxed them, and then, with every mass set to 25 u, melted the middle of the stack at 5000 K, held it at 3200 K for 4.5 ps, cooled it to 1400 K in 9 ps and then to 100 K, and relaxed it. r²SCAN at 500 eV (PAW, Γ point, dipole correction) then relaxed it for up to 12 steps, towards 0.12 eV/Å. Atoms tagged 0 stayed where the potentials put them, and those tagged 2 moved as one body. The undoped stacks' and crystalline oxides' values were calculated beforehand in the DFT code, with the same PAW files. A threshold shift is the vacuum step of a blank, which is the same stack with a layer of HfO₂, less this stack's.", "check_against_measurements": "This method missed its check: for six elements, differences between mean shifts were 0.32 V off, where 0.25 was allowed and predicting no change gives 0.44. That supports a large change's direction, and not its size. The other quantities are unchecked. No measured shift was compared for Ce. No measured shift was compared for Nb.", "limits": "There is no silicon channel, gate metal or fixed charge, and the layer was put at the interface by hand. The potentials have no explicit long-range electrostatics. PET-MAD's energies favour large dipoles more than r²SCAN's do, so it probably exaggerates differences between layers. The slab's free faces can set its gap. The melt's height is fixed by an assumed volume for each oxide, which the added thickness mostly repeats.", "note": "This is one small glass. Its step scatters from glass to glass by 0.6 to 1.2 V, depending on the layer, so only the mean of many is a prediction. A state's shares are as the DFT code divides it among the atoms, and another division would give other shares.", "zero_of_the_shifts": "The blank only adds HfO₂ to HfO₂, which should shift nothing, yet its vacuum step lies 0.26 ± 0.05 V from that of the stack with no layer, for an unknown cause. So the zero of these shifts is unsure by about that much, and those from the blank were mostly more negative than the measured ones.", "threshold_shift_of_all_cells_V": {"mean": -0.548, "standard_error": 0.058, "cells": 121, "mean_from_the_stack_with_no_layer": -0.285}, "r2SCAN": {"vacuum_step_hafnia_less_silica_eV": -0.62, "slab_gap_eV": 0.97, "highest_filled_state_shares": {"O": 0.93, "Si": 0.0, "Hf": 0.04, "Ce": 0.03, "Nb": 0.0}, "lowest_empty_state_shares": {"O": 0.04, "Si": 0.0, "Hf": 0.0, "Ce": 0.96, "Nb": 0.0}, "threshold_shift_V": -0.808, "largest_force_left_eV_per_angstrom": 0.215, "dopants": {"Ce": {"effective_coordination_number": 4.7, "oxygen_bond_angstrom": 2.224, "share_of_its_oxygens_on_Si": 0.41, "share_of_its_oxygens_on_Hf": 0.63}, "Nb": {"effective_coordination_number": 5.13, "oxygen_bond_angstrom": 1.946, "share_of_its_oxygens_on_Si": 0.27, "share_of_its_oxygens_on_Hf": 0.55}}, "Si_O_Si_bridges": 40, "oxygens_on_one_Si": 16, "O_O_bonds": 0}, "structure_from_the_learned_potentials": {"cell_angstrom": [10.5, 10.5, 30.0], "elements": "O Si Si Si O O O Si O O O Si Si O Si O Si Si Si O Si O O Si O O O Si Si O O O O O Si O O Si O O Si O O O O Si O O Si O O O O Si O Si O O O Si Si O O Si O O O O O O O O O O O O O O O Hf O O O Hf O O O Hf O O Hf O Hf O O O O Hf O O O Hf O O Hf O O Hf Hf Hf O O O Hf O Hf O O O O O Hf Hf Hf Hf O O O Hf Hf O O Hf O O O Hf Hf Hf O Hf O O O Ce Nb Ce O O O O O O O Ce O O O O O O O Ce O Nb O O Ce Ce", "tags": "0011110000011011100100011010011000111010011111001101010011111000110111101221211111121212122121112112222112212112212122121212211112221222112122211111111111111111111111111", "positions_angstrom": [[3.377, 3.662, 6.004], [4.443, 4.417, 6.988], [7.202, 6.602, 9.148], [0.676, 4.306, 18.065], [9.655, 8.406, 11.798], [9.197, 4.898, 14.846], [4.053, 10.207, 8.452], [3.452, 9.07, 7.45], [10.32, 10.194, 5.817], [0.429, 7.787, 7.101], [9.6, 4.135, 7.315], [5.911, 10.136, 12.22], [4.276, 0.269, 9.93], [0.727, 4.237, 5.36], [5.283, 7.338, 13.425], [2.877, 0.294, 10.747], [3.603, 7.797, 15.715], [1.226, 7.245, 8.449], [0.24, 4.218, 8.434], [6.063, 2.608, 14.895], [5.361, 7.169, 6.932], [0.87, 9.965, 8.272], [9.397, 2.346, 5.326], [9.548, 8.534, 10.162], [0.573, 1.41, 10.116], [4.699, 8.564, 6.545], [8.249, 3.24, 11.494], [9.644, 3.925, 5.728], [10.428, 0.563, 8.947], [0.645, 2.709, 14.849], [9.332, 10.073, 9.671], [4.219, 6.012, 6.865], [7.773, 5.666, 7.96], [6.551, 6.678, 5.94], [1.885, 1.532, 11.039], [4.752, 4.158, 10.983], [10.159, 3.913, 9.879], [0.819, 9.331, 6.772], [7.449, 0.127, 12.153], [2.749, 7.837, 8.287], [1.814, 3.294, 6.207], [8.284, 7.695, 9.616], [1.415, 1.463, 12.575], [4.266, 9.285, 15.679], [6.276, 6.571, 14.444], [0.242, 2.271, 13.364], [6.019, 4.172, 6.595], [0.948, 5.666, 8.545], [5.83, 5.181, 11.57], [4.844, 1.786, 9.801], [9.992, 1.498, 7.694], [5.147, 0.8, 13.061], [1.41, 1.772, 5.796], [4.066, 3.211, 9.917], [2.364, 9.515, 6.321], [7.235, 5.285, 6.45], [5.877, 8.794, 13.117], [7.093, 0.142, 14.901], [0.463, 7.862, 9.738], [9.547, 4.162, 11.354], [9.73, 6.947, 12.609], [4.112, 3.984, 8.512], [5.928, 7.349, 8.46], [10.37, 1.303, 6.112], [6.828, 5.624, 10.376], [9.332, 1.485, 13.489], [1.483, 3.366, 7.804], [5.112, 6.554, 12.029], [5.308, 9.849, 10.748], [9.305, 5.75, 11.596], [3.043, 4.568, 14.457], [8.346, 4.826, 5.334], [1.125, 4.084, 19.649], [3.359, 5.347, 22.856], [10.358, 0.096, 22.853], [8.627, 1.42, 20.978], [6.858, 7.874, 22.666], [3.804, 5.679, 19.437], [2.599, 2.901, 10.542], [3.146, 7.699, 20.377], [5.111, 7.285, 20.986], [1.571, 6.591, 21.092], [1.997, 7.712, 15.896], [10.359, 3.873, 24.242], [3.42, 1.879, 19.145], [8.607, 2.579, 24.613], [4.348, 3.876, 17.222], [1.608, 1.21, 23.135], [10.398, 9.975, 15.15], [5.108, 7.832, 24.621], [3.359, 3.871, 24.238], [5.196, 4.007, 21.084], [5.11, 1.208, 23.136], [10.379, 1.326, 19.052], [9.586, 4.008, 18.175], [2.122, 7.681, 18.665], [3.357, 2.62, 22.652], [5.11, 0.523, 15.227], [5.332, 1.37, 21.012], [1.612, 5.019, 24.672], [3.358, 0.093, 22.85], [8.608, 6.465, 23.153], [1.608, 2.579, 24.606], [8.731, 0.392, 17.207], [1.795, 0.139, 19.484], [8.609, 10.276, 24.669], [10.359, 5.349, 22.86], [6.952, 7.974, 20.522], [10.358, 9.128, 24.248], [5.171, 0.494, 19.22], [10.024, 6.684, 18.932], [5.108, 2.578, 24.608], [10.351, 2.624, 22.654], [5.331, 5.59, 18.15], [5.109, 5.018, 24.671], [10.439, 7.957, 20.482], [10.35, 7.876, 22.667], [8.606, 7.833, 24.628], [8.536, 6.628, 21.0], [6.857, 2.622, 22.653], [6.997, 1.563, 19.022], [8.608, 1.212, 23.138], [6.854, 2.868, 20.553], [5.111, 6.46, 23.149], [6.86, 3.871, 24.241], [8.762, 9.143, 20.562], [2.018, 0.553, 17.416], [8.664, 3.971, 20.726], [8.514, 0.176, 19.203], [3.359, 9.127, 24.245], [6.86, 5.347, 22.858], [1.61, 10.274, 24.666], [10.281, 2.687, 20.537], [5.107, 10.274, 24.667], [1.606, 7.832, 24.62], [8.61, 5.02, 24.674], [8.442, 5.374, 19.276], [0.642, 7.66, 17.419], [6.859, 9.126, 24.247], [4.419, 6.725, 16.676], [1.609, 6.462, 23.15], [6.859, 0.094, 22.853], [3.356, 7.872, 22.664], [6.696, 4.275, 19.033], [3.321, 3.813, 20.613], [3.291, 2.218, 17.148], [8.727, 9.732, 14.043], [6.316, 4.402, 12.916], [1.526, 9.182, 20.843], [6.826, 5.261, 16.498], [4.93, 0.996, 17.237], [6.908, 6.78, 18.877], [3.852, 7.278, 14.157], [3.502, 1.834, 15.353], [7.19, 2.271, 13.085], [8.595, 7.34, 13.718], [1.506, 1.549, 21.007], [3.69, 9.672, 19.632], [0.95, 5.554, 17.066], [0.12, 3.693, 12.518], [0.088, 9.319, 18.632], [0.609, 6.564, 13.321], [1.078, 5.035, 14.758], [6.608, 9.56, 19.311], [8.089, 6.216, 15.395], [1.516, 3.129, 17.277], [9.123, 7.332, 16.413], [5.064, 4.506, 15.044], [0.027, 1.092, 16.634]]}, "structure_after_r2SCAN": {"cell_angstrom": [10.5, 10.5, 30.0], "elements": "O Si Si Si O O O Si O O O Si Si O Si O Si Si Si O Si O O Si O O O Si Si O O O O O Si O O Si O O Si O O O O Si O O Si O O O O Si O Si O O O Si Si O O Si O O O O O O O O O O O O O O O Hf O O O Hf O O O Hf O O Hf O Hf O O O O Hf O O O Hf O O Hf O O Hf Hf Hf O O O Hf O Hf O O O O O Hf Hf Hf Hf O O O Hf Hf O O Hf O O O Hf Hf Hf O Hf O O O Ce Nb Ce O O O O O O O Ce O O O O O O O Ce O Nb O O Ce Ce", "tags": "0011110000011011100100011010011000111010011111001101010011111000110111101221211111121212122121112112222112212112212122121212211112221222112122211111111111111111111111111", "positions_angstrom": [[3.377, 3.662, 6.004], [4.443, 4.417, 6.988], [7.203, 6.612, 9.147], [0.596, 5.021, 18.043], [9.652, 8.461, 11.776], [9.271, 5.1, 15.036], [4.053, 10.207, 8.452], [3.452, 9.07, 7.45], [10.32, 10.194, 5.817], [0.429, 7.787, 7.101], [9.6, 4.135, 7.315], [6.037, 10.303, 12.292], [4.31, 0.311, 9.928], [0.727, 4.237, 5.36], [5.282, 7.535, 13.405], [2.912, 0.322, 10.755], [3.609, 8.369, 15.654], [1.226, 7.245, 8.449], [0.24, 4.218, 8.434], [6.399, 2.836, 15.014], [5.361, 7.169, 6.932], [0.87, 9.965, 8.272], [9.397, 2.346, 5.326], [9.547, 8.551, 10.145], [0.583, 1.388, 10.131], [4.699, 8.564, 6.545], [8.283, 3.329, 11.494], [9.644, 3.925, 5.728], [10.428, 0.563, 8.947], [0.893, 2.912, 14.856], [9.315, 10.085, 9.647], [4.219, 6.012, 6.865], [7.773, 5.666, 7.96], [6.551, 6.678, 5.94], [1.902, 1.549, 11.037], [4.723, 4.234, 10.991], [10.194, 3.907, 9.89], [0.819, 9.331, 6.772], [7.585, 0.294, 12.272], [2.749, 7.837, 8.287], [1.814, 3.294, 6.207], [8.296, 7.702, 9.588], [1.449, 1.522, 12.587], [4.254, 9.863, 15.68], [6.209, 6.681, 14.424], [0.367, 2.383, 13.439], [6.019, 4.172, 6.595], [0.948, 5.666, 8.545], [5.779, 5.268, 11.603], [4.84, 1.84, 9.782], [9.992, 1.498, 7.694], [5.308, 0.987, 13.163], [1.41, 1.772, 5.796], [4.061, 3.256, 9.932], [2.364, 9.515, 6.321], [7.235, 5.285, 6.45], [6.098, 8.881, 13.053], [7.133, 0.225, 15.041], [0.461, 7.872, 9.732], [9.604, 4.22, 11.353], [9.727, 7.028, 12.597], [4.112, 3.984, 8.512], [5.928, 7.349, 8.46], [10.37, 1.303, 6.112], [6.8, 5.712, 10.425], [9.502, 1.549, 13.772], [1.483, 3.366, 7.804], [5.03, 6.62, 12.096], [5.401, 10.028, 10.821], [9.375, 5.808, 11.582], [3.132, 5.142, 14.546], [8.346, 4.826, 5.334], [1.047, 4.785, 19.615], [3.267, 6.143, 22.902], [10.265, 0.892, 22.899], [8.524, 2.215, 21.027], [6.765, 8.67, 22.712], [3.731, 6.38, 19.426], [2.593, 2.931, 10.546], [3.042, 8.438, 20.358], [5.008, 8.047, 20.998], [1.475, 7.348, 21.111], [2.021, 8.344, 15.864], [10.266, 4.669, 24.288], [3.318, 2.63, 19.124], [8.514, 3.375, 24.659], [4.261, 4.49, 17.262], [1.516, 2.006, 23.182], [10.264, 9.953, 15.689], [5.015, 8.628, 24.667], [3.267, 4.668, 24.284], [5.119, 4.847, 21.168], [5.018, 2.005, 23.182], [10.256, 2.086, 19.069], [9.491, 4.837, 18.128], [2.029, 8.437, 18.64], [3.264, 3.416, 22.698], [5.235, 1.008, 15.379], [5.17, 2.23, 21.069], [1.52, 5.815, 24.718], [3.266, 0.89, 22.896], [8.516, 7.261, 23.199], [1.515, 3.375, 24.652], [8.513, 1.117, 17.296], [1.676, 0.875, 19.509], [8.516, 11.072, 24.716], [10.267, 6.145, 22.906], [6.85, 8.702, 20.545], [10.265, 9.925, 24.294], [5.037, 1.254, 19.334], [9.897, 7.539, 18.864], [5.016, 3.374, 24.654], [10.258, 3.42, 22.7], [5.257, 6.289, 18.13], [5.016, 5.814, 24.717], [10.339, 8.657, 20.519], [10.257, 8.672, 22.713], [8.513, 8.629, 24.674], [8.467, 7.394, 21.017], [6.765, 3.418, 22.699], [6.839, 2.358, 19.101], [8.515, 2.008, 23.184], [6.772, 3.684, 20.622], [5.018, 7.257, 23.195], [6.767, 4.667, 24.287], [8.71, 9.893, 20.507], [1.99, 1.28, 17.389], [8.627, 4.749, 20.714], [8.341, 0.988, 19.302], [3.266, 9.923, 24.291], [6.768, 6.143, 22.904], [1.517, 11.07, 24.712], [10.208, 3.429, 20.582], [5.015, 11.07, 24.713], [1.513, 8.629, 24.666], [8.518, 5.816, 24.72], [8.376, 6.157, 19.272], [0.602, 8.435, 17.31], [6.766, 9.923, 24.293], [4.446, 7.389, 16.664], [1.516, 7.258, 23.196], [6.767, 0.89, 22.899], [3.264, 8.668, 22.71], [6.619, 5.051, 19.116], [3.274, 4.53, 20.638], [3.201, 2.834, 17.139], [8.729, 9.732, 14.28], [6.314, 4.477, 12.925], [1.37, 9.933, 20.828], [6.727, 5.599, 16.556], [4.841, 1.572, 17.32], [6.805, 7.539, 18.869], [3.88, 7.866, 14.104], [3.788, 2.584, 15.337], [7.374, 2.401, 13.152], [8.548, 7.386, 13.663], [1.424, 2.311, 21.03], [3.565, 10.428, 19.704], [0.907, 6.276, 17.055], [0.121, 3.747, 12.548], [0.145, 10.189, 18.453], [0.585, 6.714, 13.379], [1.106, 5.289, 14.916], [6.479, 10.347, 19.458], [8.031, 6.408, 15.407], [1.412, 3.86, 17.178], [8.848, 7.761, 16.284], [5.111, 4.632, 15.086], [-0.118, 1.497, 16.71]]}, "run_times": ["melt and quench of 2 cells with the learned potential PET-MAD, 64 runs (169 atoms): 2,095 to 5,695 s each on 4 vCPUs (AMD EPYC, Intel Xeon).", "r²SCAN relaxation, 127 runs (169 atoms): 546 to 6,864 s each on 16 vCPUs (AMD EPYC, Intel Xeon).", "HSE06 single point, 4 runs (169 atoms): 672 to 1,962 s each on 16 vCPUs (AMD EPYC, Intel Xeon).", "r²SCAN relaxation, with no result as it passed its time limit: 21,604 s on 16 vCPUs (Intel Xeon)."]}